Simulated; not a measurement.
{"formula": "Ba6PtIn2O", "space_group": "Fm-3m", "property": "electric field gradients and quadrupole couplings", "method": {"name": "r²SCAN", "program": "dft", "known_error": "In our tests on 74 crystals, none a known magnet or with a U, 83 quadrupole couplings lay typically 10% from the measured ones, but small ones can be far off, and in four salts with nearly degenerate d orbitals Fe's Mössbauer splittings were mostly 1.6 to 3 times too large."}, "notes": ["The gradients are for atoms at rest. Vzz is the tensor's principal value of largest size. A coupling is the size of eQVzz/h, for the isotope's tabulated quadrupole moment Q (Stone, IAEA, INDC(NDS)-0833, 2021).", "Spin–orbit coupling is left out, which can move the gradients at and beside Pt and In. In our tests it moved some heavy elements' by next to nothing, and Bi's in Bi₂Se₃ by over half.", "The gradients are those of the magnetic state, whose order, uneven filling of the orbitals or slight distortion can give a site a gradient or an asymmetry that the structure's symmetry forbids. Where it makes a site's atoms differ, the largest is given. An NQR line leaves out the hyperfine field of that order, which would split it."], "caution": "The crystal's structure or ground state is in some doubt; see the notes after the results.", "values": {"sites": {"Ba": {"Vzz_1e21_V_per_m2": -9.97, "asymmetry": 0.0, "Vzz_axis": "along ⟨100⟩ (along its bonds to O and Pt)", "isotope": "137Ba", "quadrupole_coupling_size_MHz": 56.9, "highest_NQR_line_MHz": 28.5}, "Pt": {"Vzz_1e21_V_per_m2": 0.0}, "In": {"Vzz_1e21_V_per_m2": 0.0}, "O": {"Vzz_1e21_V_per_m2": 0.0}}}, "structure": {"cell": {"a": 11.55}, "sites": [["Ba", "24e", 0.263, 0, 0], ["Pt", "4a", 0, 0, 0], ["In", "8c", 0.25, 0.25, 0.25], ["O", "4b", 0.5, 0.5, 0.5]], "relaxed_in": "r²SCAN", "starting_structure": "a calculated one from the Alexandria database"}, "ground_state": {"method": "r²SCAN", "program": "dft", "energy_above_hull_meV_per_atom": 86, "magnetic_order": "ferromagnetic"}, "notes_on_the_results": {"notes": ["Among the atoms of Ba, Vzz lies along 3 different directions.", "The remaining notes are on the crystal's structure and ground state.", "DFT often gives a metal weak moments that the real one lacks, so this one's may not be real."]}, "run_times": {"this_property": ["r²SCAN single point with electric field gradients, 2 runs (10 atoms, spin-polarised): 47 s (8×8×8 k-mesh) and 59 s (1,024 k-points) on 16 vCPUs (Intel Xeon)."]}}